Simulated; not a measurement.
{"formula": "AgAuGa", "space_group": "P-6m2", "property": "Bader charges", "method": {"name": "r²SCAN, with Bader's analysis of the density", "program": "our DFT code", "known_error": "In our tests on over 100 crystals, our DFT code's and VASP's mean charges of an element differed by 0.01 e in the median, and by about 0.3 e at most, in perchlorates, where our DFT code's match a calculation with all the electrons."}, "notes": ["A Bader charge is not an oxidation state: in a salt it's usually smaller, and in an alloy it also counts how the atoms share the space.", "Our own script averages the atoms' charges, and gives any maximum of the density on a bond between two like atoms of a non-metal or metalloid to those atoms.", "Electrons between the atoms, as in an electride, count as an atom's unless the density has a maximum there.", "The values leave out spin–orbit coupling."], "values": {"mean_charges_e": {"Ag": 0.13, "Au": -0.55, "Ga": 0.42}, "mean_basin_volumes_Å3": {"Ag": 16.7, "Au": 20.3, "Ga": 14.6}}, "structure": {"cell": {"a": 4.492, "c": 2.952}, "sites": [["Ag", "1a", 0, 0, 0], ["Au", "1d", "1/3", "2/3", 0.5], ["Ga", "1f", "2/3", "1/3", 0.5]], "relaxed_in": "r²SCAN", "starting_structure": "a calculated one from the Alexandria database"}, "ground_state": {"method": "r²SCAN", "program": "our DFT code", "energy_above_hull_meV_per_atom": 54, "magnetic_order": "none"}, "run_times": {"this_property": ["Our DFT code, r²SCAN single point with Bader charges (3 atoms, 4,950 k-points): 22 s on 4 vCPUs (AMD EPYC)."]}}